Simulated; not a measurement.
{"formula": "NaFeCrF6", "space_group": "P321", "property": "magnetic ground state among collinear orders", "method": {"name": "r²SCAN+U (U = 2.5 eV on Fe and 1 eV on Cr)", "program": "dft", "known_error": "On oxides and halides with a U in our tests, it told rightly whether a magnet has a net moment or is an antiferromagnet in 158 of 184, missed measured ordered moments by 0.3 μB on average, and gave an order to 10 of 11 that really have none. Its competing phases and elements may have used any of our builds. Put on one zero, their energies agreed within 0.13 meV per atom in nine of ten, but about one magnetic run in fifty ended in another state."}, "notes": ["The moments are spins alone, and a site's is that within a sphere whose radius is about 0.4 of its atom's shortest bond.", "A label such as Cr1 counts that element's sites, in the structure's order.", "In our tests on five chlorides and bromides, the gap in r²SCAN with a U was up to 1.5 eV too narrow. We have tested no fluoride, whose gap may be several eV too narrow."], "caution": "Some of these results are doubtful; see the notes after them.", "structure": {"cell": {"a": 8.948, "c": 4.876}, "sites": [["Na", "3e", 0.3676, 0, 0], ["Fe", "3f", 0.698, 0, 0.5], ["Cr", "1a", 0, 0, 0], ["Cr", "2d", "1/3", "2/3", 0.5038], ["F", "6g", 0.1024, 0.9016, 0.2297], ["F", "6g", 0.1274, 0.5887, 0.29], ["F", "6g", 0.2278, 0.459, 0.7171]], "relaxed_in": "r²SCAN+U (U = 2.5 eV on Fe and 1 eV on Cr)", "starting_structure": "a guess, made by putting other elements into another crystal's structure, and relaxing or resizing it with learned potentials"}, "values": {"magnetic_order": "ferrimagnetic", "kind_of_order_is_decided_in_this_method": true, "net_moment_μB_per_formula_unit": 5.0, "magnetisation_T": 0.52, "site_moments_μB": {"Fe": 3.5, "Cr1": -2.4, "Cr2": 2.42, "F2": 0.04, "F3": 0.04}, "list_of_orders": [{"order": "the ground state's order (spins opposed in none of the Cr2–Fe pairs at 3.13 Å, all of the Cr1–Fe pairs at 3.64 Å and none of the Cr2–Cr2 pairs at 5.17 Å)", "energy_meV_per_magnetic_atom": -3.3}, {"order": "spins opposed in half of the Cr2–Fe pairs at 3.13 Å, all of the Cr1–Fe pairs at 3.64 Å and all of the Cr2–Cr2 pairs at 5.17 Å", "energy_meV_per_magnetic_atom": -2.2}, {"order": "spins opposed in none of the Cr2–Fe pairs at 3.13 Å, half of the Cr1–Fe pairs at 3.64 Å and none of the Cr2–Cr2 pairs at 5.17 Å", "energy_meV_per_magnetic_atom": -1.7}, {"order": "Cr opposed to Fe (spins opposed in all of the Cr2–Fe pairs at 3.13 Å, all of the Cr1–Fe pairs at 3.64 Å and none of the Cr2–Cr2 pairs at 5.17 Å)", "energy_meV_per_magnetic_atom": -0.9}, {"order": "parallel spins", "energy_meV_per_magnetic_atom": 0}]}, "ground_state": {"method": "r²SCAN+U", "program": "dft", "energy_above_hull_meV_per_atom": 1}, "notes_on_the_results": {"notes": ["By their coarse meshes of k-points, the list's energies can be several meV off.", "Spins are parallel out to 3.13 Å, and opposed in all of the Cr1–Fe pairs at 3.64 Å and in none of the Fe–Fe pairs at 4.68 Å.", "This is the lowest state found from 18 collinear starts. The list's distances and energies, per Fe or Cr atom, are from rougher runs with fewer k-points, on the structure relaxed from parallel spins. With the full k-points, and relaxed only where that promised a gain, this state lies 3.3 meV per Fe or Cr atom below parallel spins. Relaxing this order promised next to no gain, so its structure is the one to which the parallel start relaxed. The list leaves out further states, from −1.5 up.", "The electrons with a U may settle in several states, and this is the lowest that a search found in this cell."]}}